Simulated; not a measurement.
{"subject": "Diffusion of one Os adatom on TiN(111), with a full layer of O in the places of the next N", "series": ["Adatoms on TiN(111), with a full layer of O in the places of the next N, in which the adatom changes"], "substrate": "The cell has Ti₄₈N₃₆O₂₄ and one adatom, in 10.35 × 10.35 Å at 120°, and is 24.7 Å high. The slab was cut from the bulk crystal, with 7 atomic layers, of which 4 are Ti. The lowest 3 are held at the bulk's places. A held layer of O covers its back. Its lattice constants are r²SCAN+rVV10's. The full, ordered layer is an idealised ending. The clean slab was relaxed in each semilocal method, also from one random shake, which found nothing lower by over 0.02 eV.", "method": {"r²SCAN+rVV10": "Plane-wave PAW in the DFT code, with a cutoff of 570 eV (the middle of a smooth one), 3 × 3 k-points centred on Γ, Gaussian smearing of 0.15 eV extrapolated to zero, and a dipole correction. Spin is collinear, with a free moment. Each site and saddle is converged to 0.03 eV/Å on DFT's own forces, and each saddle's DFT curvature along its path is negative or nearly zero, unless a doubt says otherwise. Forces had an SCF tolerance of 1e-6 eV an atom, which is looser than the default. Each energy had the default, and the program's search for lower electronic states.", "rev-vdW-DF2": "Converged in the same way in the same cell, with a cutoff of 510 eV. Its points began at r²SCAN+rVV10's, and it had no search of its own for other sites or paths.", "RPBE": "Converged in the same way in the same cell, with a cutoff of 510 eV. r²SCAN+rVV10's points didn't give its barriers, so it had a search of its own, from those paths.", "search": "The learned potential PET-MAD-S v1.6.0, corrected to this case's 22 r²SCAN+rVV10 points, proposed the structures. From 6 unlike places it found 2 sites and traced 5 paths between sites. Exchange with the surface's atoms isn't covered. Every energy here is DFT's, but which sites a saddle joins, and the stability of each point in other directions, rest on that corrected potential.", "left_out": "The energies have no zero-point or thermal part, and no spin–orbit coupling. The cell is neutral, and the surface has no defects but those named."}, "known_errors": ["Against 87 measured barriers on flat faces, mostly of metals, r²SCAN+rVV10's median error is 26% (0.08 eV), more often too high than too low, which misses our mark of 20%. Between cases that share an adatom or a substrate and differ by over 0.1 eV, it has the right order in 169 of 186 pairs, with a mean error of 47% of the mean difference. The measurements have errors too, and those of different laboratories sometimes differ severalfold. Only 9 of them aren't on metals (Ge(001), Si(001), TiO2(110), graphene), and there the median error is 31% (0.09 eV), or 26% in PBEsol.", "Against 26 measured adsorption energies of metal atoms, nearly all on metals, r²SCAN+rVV10's median error is 26% (0.53 eV; always guessing the measured median gives 15%), and it binds too strongly in 21. That misses our mark of 10%.", "A harder search from other starts, begun on another potential, was made for 19 random cases of this sort (4 slower ones, on the less symmetric faces above all, had not ended, and may do worse). It changed 1 of 18 barriers by over 0.03 eV (+0.12 eV), and 3 more had a value in only one of the searches. Rearranged structures are only met by chance, and it met one over 0.1 eV below the usual search's lowest in 4 of those cases. In one its lowest site was 0.1 eV (3%) lower.", "Thicker or wider slabs of this sort weren't tried with an adatom."], "meanings": "An adsorption energy is from the clean slab and the free atom, and is negative where the atom binds. A barrier for hopping is the highest saddle on the lowest route that was found from the adatom's lowest site to a copy of it, less that site's energy. A structure counts as rearranged, and not as a site, if an atom of the slab has left its place, or if the adatom lies over 2 Å below where it would touch the slab from above (by covalent radii).", "doubts": ["Some of these results are doubtful; see the notes after them."], "energies_eV": {"barrier for hopping, in the easiest direction": {"r²SCAN+rVV10": 0.789, "rev-vdW-DF2": 0.911}, "adsorption energy": {"r²SCAN+rVV10": -2.846, "rev-vdW-DF2": -3.236}}, "not_found": ["RPBE has no barrier for hopping in the easiest direction, as it didn't converge on a saddle at the top of the path.", "The adsorption energy isn't given in RPBE. Near r²SCAN+rVV10's site it converged to -2.93 eV, in a structure that its search didn't count as a site, and the lowest one that it did count has -1.92 eV."], "agreement_between_methods": ["The barrier for hopping spans 0.122 eV among these 2 methods, or 14% of their mean size.", "The adsorption energy spans 0.390 eV among these 2 methods, or 13% of their mean size.", "They agree on the sign of each energy that more than one of them gives."], "rates_per_second": {"about": "At 25, 100, 250 and 400 °C, for crossing one copy of that saddle from the site that its barrier counts from, by transition-state theory with no tunnelling or recrossing. Every method takes r²SCAN+rVV10's prefactors, which treat the adatom alone, on a held slab, as a quantum harmonic oscillator. The prefactors haven't been checked against measurements, and an error of 0.1 eV in a barrier changes a rate 49-fold at 25 °C and 5.6-fold at 400 °C.", "hopping, in the easiest direction": {"prefactor": "5.7e12, 5.6e12, 5.6e12, 5.5e12 (from vibrations of 4.1, 5.7 and 6.1 THz at the site, and 4.7 and 5.6 THz across the saddle)", "r²SCAN+rVV10": "2.6e-1, 1.2e2, 1.4e5, 6.8e6", "rev-vdW-DF2": "2.3e-3, 2.8e0, 9.3e3, 8.4e5", "fastest_over_slowest": "1.2e2, 44, 15, 8.2"}}, "routes_in_r²SCAN+rVV10": {"barrier for hopping, in the easiest direction": "Routes of this height span the whole plane. On the corrected potential one of them has 4 moves, of 0.5, 0.9, 0.5 and 1.4 Å, and advances by (-2.6, -1.5) Å."}, "sites_and_saddles_in_r²SCAN+rVV10": {"lowest site": {"nearest_neighbours_A": "1 O at 1.92, 1 O at 2.10, 1 Ti at 2.20, 1 Ti at 2.42", "height_over_the_clean_slab's_outermost_atom_A": 0.72, "most_displaced_atom_of_the_slab": "O, by 1.19 Å, with its neighbours 1 Ti at 1.89, 1 Os at 1.92, 1 Ti at 2.16 Å", "adatom's_Bader_charge_e": 0.14, "adatom's_Hirshfeld_moment_muB": 0.0, "change_in_the_work_function_eV": -0.53, "atoms_around_the_adatom_A": "Os 0.00 0.00 0.00; O -1.54 1.14 0.06; O 1.60 -1.24 -0.53; Ti -0.18 -1.20 -1.83; Ti -0.22 1.91 -1.46; Ti 2.23 0.39 -1.48; O 1.65 2.06 -0.68; Ti -2.61 0.43 -1.34; O -1.05 -2.72 -0.77; N 0.73 0.40 -2.93; N -1.92 -1.08 -2.88; O -1.04 3.53 -0.73; O -3.60 -1.10 -0.71; N -1.88 1.86 -2.80; Ti 2.45 -2.59 -1.63; N 0.73 -2.66 -2.96; Ti -2.74 -2.55 -1.67; O 4.08 0.40 -0.73"}, "saddle of the hop": {"energy_over_the_lowest_site_eV": 0.789, "nearest_neighbours_A": "1 O at 1.87, 1 Ti at 2.29", "height_over_the_clean_slab's_outermost_atom_A": 0.93, "most_displaced_atom_of_the_slab": "O, by 1.17 Å, with its neighbours 1 Os at 1.87, 2 Ti at 2.01 Å", "adatom's_Bader_charge_e": 0.48, "adatom's_Hirshfeld_moment_muB": 1.68, "cell's_moment_muB": 1.82, "change_in_the_work_function_eV": -0.67, "adatom's_rough_share_of_the_motion_along_the_path": 0.76, "atoms_around_the_adatom_A": "Os 0.00 0.00 0.00; O -0.93 1.61 -0.17; Ti 0.40 -0.68 -2.14; O -0.45 -2.12 -0.88; O 2.06 -0.67 -0.88; Ti -2.10 0.87 -1.62; Ti 0.30 2.26 -1.62; O -3.07 -0.68 -0.90; O 2.12 2.32 -0.90; N -1.38 -0.64 -3.12; N 1.25 0.87 -3.13; Ti -2.20 -2.16 -1.89; Ti 2.97 0.83 -1.89; N -1.34 2.32 -3.02; N 1.27 -2.19 -3.17; O -3.16 2.40 -0.93; O -0.50 3.94 -0.93; Ti 0.36 -3.65 -1.82; Ti 2.99 -2.13 -1.82"}, "other site 1": {"energy_over_the_lowest_site_eV": 0.128, "nearest_neighbours_A": "2 O at 1.94, 1 Ti at 2.33, 2 Ti at 2.58", "height_over_the_clean_slab's_outermost_atom_A": 0.94, "most_displaced_atom_of_the_slab": "O, by 0.40 Å", "adatom's_Bader_charge_e": 0.38, "adatom's_Hirshfeld_moment_muB": 0.92, "cell's_moment_muB": 0.94, "change_in_the_work_function_eV": -0.67, "atoms_around_the_adatom_A": "Os 0.00 0.00 0.00; O 0.36 1.79 -0.67; O 0.36 -1.79 -0.67; Ti 1.29 0.00 -1.94; Ti -1.33 -1.43 -1.69; Ti -1.33 1.43 -1.69; O -2.47 0.00 -0.92; N -0.55 0.00 -3.09; O 3.04 0.00 -0.96; Ti 1.21 -3.07 -1.86; Ti 1.21 3.07 -1.86; O -2.27 -2.98 -0.93; O -2.27 2.98 -0.93; N 2.06 -1.50 -3.10; N 2.06 1.50 -3.10"}}, "in_the_other_searches": {"RPBE": {"lowest site": {"nearest_neighbours_A": "2 O at 1.94, 1 Ti at 2.39, 1 Ti at 2.61, 1 Ti at 2.62", "size_of_the_adatom's_moment_muB": 0.7}}}, "clean_surface": {"work_function_eV": {"r²SCAN+rVV10": 5.64, "rev-vdW-DF2": 5.91, "RPBE": 5.61}, "top_layer's_d_band_centre_from_the_Fermi_level_eV": {"r²SCAN+rVV10": {"Ti": 0.68}}}, "free_atom": {"moment_muB": {"r²SCAN+rVV10": 4.0, "rev-vdW-DF2": 4.0, "RPBE": 4.0}}, "notes_on_the_results": {"doubts": ["The search met a structure in which the atom has gone beneath the surface, or displaced or reacted with its atoms, and which is 1.01 eV lower in RPBE. So any barriers are those of a metastable adatom, and the barrier to that structure, which wasn't calculated, may be lower."]}, "run_times": ["r²SCAN+rVV10 relaxation of a clean slab (108 atoms): 578 s on 16 vCPUs (AMD EPYC).", "search for sites and paths on the learned potential PET-MAD-S v1.6.0 (109 atoms): 160 s on 8 vCPUs (Intel Xeon).", "r²SCAN+rVV10 single points that steer the search in the DFT code, 3 runs (109 atoms): 20 to 28 s each on one H100.", "search for sites and paths on the learned potential PET-MAD-S v1.6.0, corrected to the DFT points so far, 6 runs (109 atoms): 137 to 947 s each on 8 vCPUs (AMD EPYC, Intel Xeon).", "r²SCAN+rVV10 points that settle a minimum, and its search for lower states, in the DFT code, 2 runs (109 atoms): 71 to 73 s each on one H100.", "r²SCAN+rVV10 points that settle a saddle, and its search for lower states, in the DFT code (109 atoms): 84 s on one H100.", "r²SCAN+rVV10 single point of a clean slab, with the search for lower states, in the DFT code (108 atoms): 621 s on 16 vCPUs (AMD EPYC).", "r²SCAN+rVV10 states of a free atom in the DFT code (1 atoms): 363 s on 8 vCPUs (AMD EPYC).", "r²SCAN+rVV10 single points for the adatom's vibrations in the DFT code, 2 runs (109 atoms): 28 to 45 s each on one H100.", "rev-vdW-DF2 relaxation of a clean slab, 2 runs (108 atoms): 31 to 286 s each on 16 vCPUs (AMD EPYC).", "rev-vdW-DF2 single point of a clean slab, with the search for lower states, in the DFT code (108 atoms): 261 s on 16 vCPUs (AMD EPYC).", "rev-vdW-DF2 states of a free atom in the DFT code (1 atoms): 53 s on 8 vCPUs (AMD EPYC).", "rev-vdW-DF2 points that settle a minimum, and its search for lower states, in the DFT code, 2 runs (109 atoms): 44 to 58 s each on one H100.", "rev-vdW-DF2 points that settle a saddle, and its search for lower states, in the DFT code (109 atoms): 56 s on one H100.", "RPBE relaxation of a clean slab, 2 runs (108 atoms): 24 to 261 s each on 16 vCPUs (AMD EPYC).", "RPBE single point of a clean slab, with the search for lower states, in the DFT code (108 atoms): 226 s on 16 vCPUs (AMD EPYC).", "RPBE states of a free atom in the DFT code (1 atoms): 70 s on 8 vCPUs (AMD EPYC).", "RPBE points that settle a minimum, and its search for lower states, in the DFT code, 2 runs (109 atoms): 69 to 76 s each on one H100.", "RPBE points that settle a saddle, and its search for lower states, in the DFT code, 3 runs (109 atoms): 63 to 153 s each on one H100.", "RPBE single points that steer the search in the DFT code (109 atoms): 18 s on one H100."]}